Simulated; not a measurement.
{"formula": "Sc5Ru4Al", "space_group": "P4/mmm", "property": "Bader charges", "method": {"name": "r²SCAN, with Bader's analysis of the density", "program": "our DFT code", "known_error": "In our tests on over 100 crystals, our DFT code's and VASP's mean charges of an element differed by 0.01 e in the median, and by about 0.3 e at most, in perchlorates, where our DFT code's match a calculation with all the electrons."}, "notes": ["Sites are numbered by element in the order of the structure's list, and are given only where an element's atoms differ by 0.05 e or more.", "A Bader charge is not an oxidation state: in a salt it's usually smaller, and in an alloy it also counts how the atoms share the space.", "Our own script averages the atoms' charges, and gives any maximum of the density on a bond between two like atoms of a non-metal or metalloid to those atoms.", "Electrons between the atoms, as in an electride, count as an atom's unless the density has a maximum there."], "structure": {"cell": {"a": 3.23, "c": 16.251}, "sites": [["Sc", "1a", 0, 0, 0], ["Sc", "2g", 0, 0, 0.1939], ["Sc", "2g", 0, 0, 0.3846], ["Ru", "2h", 0.5, 0.5, 0.0989], ["Ru", "2h", 0.5, 0.5, 0.297], ["Al", "1d", 0.5, 0.5, 0.5]], "relaxed_in": "r²SCAN", "starting_structure": "a calculated one from the Alexandria database"}, "values": {"mean_charges_e": {"Sc": 1.47, "Ru": -1.6, "Al": -0.93}, "charges_of_unlike_sites_e": {"Sc1": 1.5, "Sc2": 1.49, "Sc3": 1.42, "Ru1": -1.54, "Ru2": -1.67}, "mean_basin_volumes_Å3": {"Sc": 10.4, "Ru": 23.4, "Al": 23.9}}, "ground_state": {"method": "r²SCAN", "program": "our DFT code", "energy_above_hull_meV_per_atom": 21, "magnetic_order": "none"}, "run_times": {"this_property": ["Our DFT code, r²SCAN single point with Bader charges (10 atoms, 484 k-points): 20 s on 4 vCPUs (AMD EPYC)."]}}